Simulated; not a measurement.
{"material": "amorphous Sc₀.₉Mg₀.₁O₁.₄₅ on InP", "family": "amorphous insulators on silicon, germanium and other cubic channels", "design": {"channel": "InP", "host": "Sc", "guest": "Mg", "share": 0.1, "nitrogen": 0}, "what": "one periodic stack of amorphous Sc₀.₉Mg₀.₁O₁.₄₅ and InP(001), with two interfaces", "formula": "In48Mg6Sc54O99P40", "method": "A stack is periodic, with two abrupt interfaces on InP(001), and has no native oxide, interlayer, hydrogen or fixed charge. Both of the channel's faces end in In. The insulator has just enough extra anions to take the electrons of the faces' cut bonds. The insulator was melted and quenched between the faces by the learned potential PET-MAD, with every mass set to 25 u, under restraints that keep the channel whole, its back bonds free of anions, the anions apart and the film unpolarised. Then r²SCAN relaxed it for up to about eight steps at one k-point, with the channel's inner planes held, and lined up the two sides by the potentials at their atoms. The insulator's edges are medians over 6 cells of the glass alone, which PET-MAD quenched and r²SCAN relaxed. They are from PBE0 with 1/ε∞ of exact exchange, in one snapshot of PET-MAD's zero-point and 300 K vibrations. The channel's edges are HSE06's at r²SCAN's lattice, with the valence edge raised as spin–orbit coupling raises r²SCAN's. The code is our DFT code, but for the channel's lattice and spin–orbit shift and the glass's ε∞, which are VASP's.", "check_against_measurements": {"summary": "This method failed its check, against internal photoemission from one group on 12 channels and photoemission from seven groups on silicon. Between channels, a change in the insulator's conduction edge over the channel's valence edge was 0.68 eV off (root mean square), where 0.5 was allowed and predicting no change gives 0.70. A change of insulator was 0.69 eV off for electrons, against 0.64, and 0.87 for holes, against 0.92. Without silica, both were about twice as far off as predicting no change. Against internal photoemission, the conduction edges of insulators other than silica lay 0.5 eV too low on silicon, on average, and 0.5 eV too high on germanium. Barriers for holes were 0.7 eV too high on average, and Al₂O₃'s and HfO₂'s on silicon 0.9 to 2.3 eV too high. Nine of the alloy channels weren't compared, SiGe among them. The channel's gap, which the barrier for electrons subtracts, is unchecked, as are the density, the permittivity and the bonds.", "properties": {}}, "caveats": ["The potential feels no long-range field, and it sets where the ions near the interface end up, and so the interface's dipole. Melting eight pairs again in r²SCAN moved their mean barriers by up to 0.7 eV, and the standard errors leave that out.", "A stack has a gap if r²SCAN gives it over 0.3 eV at its one k-point. The others are averaged in, and the mean is unsound if they are the majority.", "By our own rule, a cell is partly crystallised if its cations' strongest Bragg peak is over half a perfect crystal's. Glassy ones have 0.15 to 0.4 of it, and some lie between.", "The hybrid's gaps of these glasses can miss those of real films by about 2 eV either way. Silica's is 9.9 eV against a measured 8.9 (Afanas'ev and Stesmans, 2000)."], "this_stack": {"electron_barrier_ev": 2.977, "hole_barrier_ev": 1.658, "r2scan_gap_at_one_k_point_ev": 1.53}, "mean_of_all_stacks": {"electron_barrier_ev": 2.649, "hole_barrier_ev": 1.986, "percent_with_a_gap": 100.0}, "partly_crystallised": false, "strongest_bragg_peak_of_the_cations": 0.198, "mean_atom_of_the_channel_faces": {"bonds_to_insulator_anions": 2.062, "bonds_to_insulator_cations": 0.438, "bonds_along_the_face": 0.0, "share_with_under_four_bonds": 0.062}, "largest_force_left_ev_angstrom": 0.387, "quench_ps": 13.8, "structure_from_learned_potential": {"lattice_angstrom": [[11.81, 0.0, 0.0], [0.0, 11.81, 0.0], [0.0, 0.0, 33.594]], "sites_fractional": [["In", 0.0084, 0.9897, 0.4348], ["In", 0.2721, 0.2672, 0.4512], ["In", 0.0068, 0.4988, 0.4277], ["In", 0.2453, 0.703, 0.4549], ["In", 0.5475, 0.0343, 0.4412], ["In", 0.7717, 0.2697, 0.4193], ["In", 0.5203, 0.4833, 0.4419], ["In", 0.7775, 0.7701, 0.453], ["P", 0.1444, 0.3669, 0.395], ["P", 0.3812, 0.1286, 0.4025], ["P", 0.1462, 0.8589, 0.403], ["P", 0.3885, 0.6255, 0.4028], ["P", 0.6229, 0.3816, 0.387], ["P", 0.8923, 0.1191, 0.3876], ["P", 0.6362, 0.8744, 0.3999], ["P", 0.8739, 0.641, 0.3973], ["In", 0.0124, 0.2578, 0.3495], ["In", 0.2569, 0.0015, 0.3552], ["In", 0.0059, 0.7558, 0.3527], ["In", 0.2602, 0.5058, 0.3535], ["In", 0.493, 0.2447, 0.3507], ["In", 0.7487, 0.9965, 0.3512], ["In", 0.5041, 0.7562, 0.355], ["In", 0.7579, 0.5133, 0.3503], ["P", 0.125, 0.125, 0.3076], ["P", 0.375, 0.375, 0.3076], ["P", 0.125, 0.625, 0.3076], ["P", 0.375, 0.875, 0.3076], ["P", 0.625, 0.125, 0.3076], ["P", 0.875, 0.375, 0.3076], ["P", 0.625, 0.625, 0.3076], ["P", 0.875, 0.875, 0.3076], ["In", 0.0, 0.0, 0.2637], ["In", 0.25, 0.25, 0.2637], ["In", 0.0, 0.5, 0.2637], ["In", 0.25, 0.75, 0.2637], ["In", 0.5, 0.0, 0.2637], ["In", 0.75, 0.25, 0.2637], ["In", 0.5, 0.5, 0.2637], ["In", 0.75, 0.75, 0.2637], ["P", 0.125, 0.375, 0.2197], ["P", 0.375, 0.125, 0.2197], ["P", 0.125, 0.875, 0.2197], ["P", 0.375, 0.625, 0.2197], ["P", 0.625, 0.375, 0.2197], ["P", 0.875, 0.125, 0.2197], ["P", 0.625, 0.875, 0.2197], ["P", 0.875, 0.625, 0.2197], ["In", 0.0, 0.25, 0.1758], ["In", 0.25, 0.0, 0.1758], ["In", 0.0, 0.75, 0.1758], ["In", 0.25, 0.5, 0.1758], ["In", 0.5, 0.25, 0.1758], ["In", 0.75, 0.0, 0.1758], ["In", 0.5, 0.75, 0.1758], ["In", 0.75, 0.5, 0.1758], ["P", 0.125, 0.125, 0.1318], ["P", 0.375, 0.375, 0.1318], ["P", 0.125, 0.625, 0.1318], ["P", 0.375, 0.875, 0.1318], ["P", 0.625, 0.125, 0.1318], ["P", 0.875, 0.375, 0.1318], ["P", 0.625, 0.625, 0.1318], ["P", 0.875, 0.875, 0.1318], ["In", 0.9947, 0.0026, 0.0878], ["In", 0.2436, 0.2582, 0.0889], ["In", 0.9974, 0.503, 0.0855], ["In", 0.2484, 0.7528, 0.0882], ["In", 0.5009, 0.9978, 0.0877], ["In", 0.7526, 0.247, 0.0859], ["In", 0.5077, 0.4942, 0.0877], ["In", 0.7543, 0.7467, 0.0872], ["P", 0.1288, 0.3856, 0.0379], ["P", 0.3657, 0.1256, 0.0489], ["P", 0.1227, 0.8805, 0.0456], ["P", 0.3728, 0.6193, 0.0481], ["P", 0.6429, 0.3808, 0.0411], ["P", 0.8633, 0.1113, 0.0366], ["P", 0.6252, 0.8668, 0.0421], ["P", 0.8772, 0.6282, 0.0393], ["In", 0.0277, 0.219, 0.0072], ["In", 0.2358, 0.0126, 0.0023], ["In", 0.0082, 0.7578, 0.9973], ["In", 0.2765, 0.5021, 0.9937], ["In", 0.4884, 0.2619, 0.011], ["In", 0.7576, 0.9512, 0.9896], ["In", 0.5128, 0.7157, 0.003], ["In", 0.7523, 0.5167, 0.9885], ["Sc", 0.9354, 0.7048, 0.5468], ["O", 0.4016, 0.8513, 0.7917], ["Sc", 0.8577, 0.013, 0.675], ["O", 0.5188, 0.5354, 0.8775], ["O", 0.9562, 0.7537, 0.7706], ["Mg", 0.2039, 0.0963, 0.9181], ["Sc", 0.1497, 0.4925, 0.7021], ["O", 0.7641, 0.6628, 0.6701], ["O", 0.1598, 0.3232, 0.4992], ["Sc", 0.0915, 0.8963, 0.852], ["Sc", 0.6499, 0.3114, 0.7403], ["Sc", 0.4815, 0.1241, 0.8025], ["Sc", 0.778, 0.1799, 0.5693], ["O", 0.1485, 0.7253, 0.9653], ["Mg", 0.0489, 0.6292, 0.6375], ["O", 0.9358, 0.9373, 0.6257], ["O", 0.1546, 0.0515, 0.6382], ["O", 0.4035, 0.3858, 0.9788], ["Sc", 0.4622, 0.1098, 0.7093], ["O", 0.2967, 0.7398, 0.5138], ["Sc", 0.325, 0.2507, 0.8543], ["O", 0.7583, 0.3939, 0.8618], ["O", 0.6596, 0.4254, 0.7861], ["O", 0.3528, 0.1958, 0.5043], ["O", 0.9517, 0.9559, 0.8107], ["O", 0.0902, 0.6273, 0.5546], ["Mg", 0.1928, 0.1517, 0.717], ["O", 0.739, 0.8817, 0.6749], ["O", 0.2639, 0.4648, 0.5571], ["Mg", 0.4387, 0.9283, 0.6059], ["Sc", 0.6193, 0.9599, 0.8724], ["Sc", 0.9152, 0.455, 0.5942], ["O", 0.5684, 0.2422, 0.6797], ["Sc", 0.8361, 0.5278, 0.883], ["Sc", 0.291, 0.9163, 0.7484], ["O", 0.124, 0.1231, 0.9711], ["Sc", 0.6781, 0.6188, 0.5205], ["O", 0.1639, 0.2642, 0.6056], ["O", 0.7535, 0.486, 0.5564], ["Sc", 0.8641, 0.8183, 0.8183], ["Sc", 0.7961, 0.2793, 0.6504], ["O", 0.3385, 0.0839, 0.8356], ["Sc", 0.5735, 0.8447, 0.7771], ["O", 0.8831, 0.3833, 0.4499], ["O", 0.9544, 0.8601, 0.6983], ["Sc", 0.4791, 0.2086, 0.9195], ["O", 0.7516, 0.8677, 0.772], ["O", 0.9524, 0.3766, 0.7686], ["Sc", 0.4768, 0.3819, 0.6672], ["O", 0.8629, 0.9228, 0.4637], ["Sc", 0.1173, 0.9045, 0.6664], ["Sc", 0.1187, 0.3471, 0.7725], ["Sc", 0.5882, 0.1376, 0.6251], ["O", 0.1669, 0.3309, 0.7152], ["Sc", 0.2265, 0.4232, 0.6127], ["O", 0.809, 0.8224, 0.5695], ["O", 0.2415, 0.8232, 0.8777], ["O", 0.7441, 0.6724, 0.8873], ["O", 0.8724, 0.0472, 0.7359], ["Sc", 0.6391, 0.5808, 0.7608], ["O", 0.0434, 0.8431, 0.5449], ["O", 0.2665, 0.5521, 0.6616], ["O", 0.7683, 0.8976, 0.8618], ["O", 0.5451, 0.8499, 0.5717], ["O", 0.4954, 0.0505, 0.8968], ["O", 0.5502, 0.4931, 0.6321], ["Sc", 0.4869, 0.4939, 0.9356], ["Mg", 0.5923, 0.3859, 0.8617], ["Sc", 0.3118, 0.7191, 0.6512], ["O", 0.9965, 0.1184, 0.4781], ["Sc", 0.8146, 0.3841, 0.8062], ["Sc", 0.8249, 0.0876, 0.4824], ["O", 0.5394, 0.0058, 0.5017], ["O", 0.8831, 0.8461, 0.9651], ["O", 0.9042, 0.5366, 0.8249], ["O", 0.4033, 0.0873, 0.5891], ["O", 0.335, 0.5859, 0.9429], ["Sc", 0.4805, 0.1342, 0.537], ["O", 0.5955, 0.5877, 0.9711], ["O", 0.4312, 0.8064, 0.9602], ["O", 0.274, 0.8299, 0.693], ["O", 0.6588, 0.497, 0.4806], ["Sc", 0.4458, 0.7317, 0.5484], ["O", 0.8285, 0.2482, 0.5166], ["O", 0.9629, 0.7923, 0.8716], ["Sc", 0.938, 0.9578, 0.5656], ["O", 0.5103, 0.0049, 0.6547], ["O", 0.942, 0.1784, 0.6749], ["Sc", 0.0184, 0.238, 0.5196], ["O", 0.3273, 0.1614, 0.6824], ["O", 0.0008, 0.5762, 0.6959], ["Sc", 0.8447, 0.5133, 0.6914], ["Sc", 0.4815, 0.9689, 0.9483], ["Sc", 0.9142, 0.2191, 0.7368], ["O", 0.6859, 0.1457, 0.4544], ["O", 0.6066, 0.0124, 0.813], ["O", 0.0727, 0.1712, 0.7634], ["O", 0.1784, 0.9227, 0.7984], ["O", 0.5089, 0.3135, 0.5475], ["O", 0.0008, 0.1167, 0.5637], ["Sc", 0.819, 0.4199, 0.5034], ["Sc", 0.5976, 0.6153, 0.6703], ["O", 0.2008, 0.2758, 0.8182], ["Sc", 0.6574, 0.92, 0.5373], ["Mg", 0.7676, 0.0418, 0.783], ["O", 0.7966, 0.3402, 0.7086], ["Sc", 0.2914, 0.1652, 0.6254], ["O", 0.5636, 0.349, 0.9197], ["Sc", 0.3619, 0.357, 0.5245], ["O", 0.6491, 0.7775, 0.4996], ["Sc", 0.8292, 0.7873, 0.6276], ["O", 0.8992, 0.279, 0.6012], ["O", 0.1445, 0.7615, 0.6292], ["O", 0.9136, 0.6512, 0.6048], ["Sc", 0.0332, 0.1707, 0.6199], ["Sc", 0.6004, 0.4287, 0.5788], ["O", 0.8537, 0.5034, 0.9408], ["Sc", 0.9732, 0.5813, 0.7715], ["O", 0.324, 0.0828, 0.7573], ["O", 0.1289, 0.0531, 0.8668], ["O", 0.6707, 0.2862, 0.6043], ["O", 0.8043, 0.5941, 0.7458], ["O", 0.0653, 0.4692, 0.6255], ["O", 0.6053, 0.6866, 0.8056], ["O", 0.311, 0.2251, 0.9106], ["O", 0.8029, 0.0271, 0.5364], ["O", 0.1214, 0.5797, 0.4684], ["O", 0.3808, 0.4103, 0.469], ["Sc", 0.1771, 0.0993, 0.8071], ["O", 0.5145, 0.9529, 0.7326], ["O", 0.3012, 0.9802, 0.9467], ["Sc", 0.005, 0.9318, 0.7528], ["O", 0.3671, 0.3302, 0.6282], ["O", 0.7746, 0.2206, 0.7772], ["O", 0.8113, 0.4486, 0.6402], ["O", 0.5706, 0.4868, 0.7124], ["O", 0.846, 0.6458, 0.5007], ["O", 0.6248, 0.0879, 0.5697], ["O", 0.1389, 0.9841, 0.7206], ["O", 0.4888, 0.7398, 0.6572], ["O", 0.5073, 0.8325, 0.8685], ["O", 0.3393, 0.7857, 0.5932], ["Sc", 0.5863, 0.6797, 0.8632], ["Sc", 0.5706, 0.8698, 0.685], ["Sc", 0.8077, 0.77, 0.7232], ["O", 0.5135, 0.1277, 0.9711], ["Sc", 0.2805, 0.7538, 0.9335], ["Sc", 0.3576, 0.9027, 0.8449], ["O", 0.6142, 0.733, 0.7268], ["O", 0.6644, 0.93, 0.937], ["O", 0.1327, 0.52, 0.7613], ["O", 0.7517, 0.1079, 0.639], ["Sc", 0.1827, 0.7622, 0.5635], ["O", 0.9752, 0.4189, 0.5337], ["Sc", 0.8294, 0.8113, 0.907], ["O", 0.5332, 0.5898, 0.5515], ["O", 0.4904, 0.2581, 0.8446], ["O", 0.5259, 0.2063, 0.7549], ["Sc", 0.1281, 0.4903, 0.52]]}, "structure_after_r2scan": {"lattice_angstrom": [[11.81, 0.0, 0.0], [0.0, 11.81, 0.0], [0.0, 0.0, 33.594]], "sites_fractional": [["In", 0.0039, 0.9971, 0.4357], ["In", 0.2538, 0.2728, 0.451], ["In", 0.9985, 0.5005, 0.429], ["In", 0.2323, 0.7064, 0.4569], ["In", 0.5384, 0.0354, 0.4396], ["In", 0.7657, 0.2701, 0.4208], ["In", 0.5055, 0.4831, 0.4421], ["In", 0.773, 0.7714, 0.4543], ["P", 0.136, 0.3708, 0.3948], ["P", 0.3742, 0.134, 0.402], ["P", 0.1417, 0.8632, 0.4041], ["P", 0.3798, 0.6297, 0.4038], ["P", 0.6171, 0.3829, 0.388], ["P", 0.8885, 0.1232, 0.3876], ["P", 0.6326, 0.8745, 0.3999], ["P", 0.8698, 0.6436, 0.3975], ["In", 0.0101, 0.2567, 0.3492], ["In", 0.2566, 0.0016, 0.3558], ["In", 0.0051, 0.7564, 0.3537], ["In", 0.2592, 0.5063, 0.3543], ["In", 0.4923, 0.244, 0.351], ["In", 0.7472, 0.9958, 0.352], ["In", 0.5021, 0.7556, 0.3557], ["In", 0.7557, 0.5118, 0.3515], ["P", 0.125, 0.125, 0.3076], ["P", 0.375, 0.375, 0.3076], ["P", 0.125, 0.625, 0.3076], ["P", 0.375, 0.875, 0.3076], ["P", 0.625, 0.125, 0.3076], ["P", 0.875, 0.375, 0.3076], ["P", 0.625, 0.625, 0.3076], ["P", 0.875, 0.875, 0.3076], ["In", 0.0, 0.0, 0.2637], ["In", 0.25, 0.25, 0.2637], ["In", 0.0, 0.5, 0.2637], ["In", 0.25, 0.75, 0.2637], ["In", 0.5, 0.0, 0.2637], ["In", 0.75, 0.25, 0.2637], ["In", 0.5, 0.5, 0.2637], ["In", 0.75, 0.75, 0.2637], ["P", 0.125, 0.375, 0.2197], ["P", 0.375, 0.125, 0.2197], ["P", 0.125, 0.875, 0.2197], ["P", 0.375, 0.625, 0.2197], ["P", 0.625, 0.375, 0.2197], ["P", 0.875, 0.125, 0.2197], ["P", 0.625, 0.875, 0.2197], ["P", 0.875, 0.625, 0.2197], ["In", 0.0, 0.25, 0.1758], ["In", 0.25, 0.0, 0.1758], ["In", 0.0, 0.75, 0.1758], ["In", 0.25, 0.5, 0.1758], ["In", 0.5, 0.25, 0.1758], ["In", 0.75, 0.0, 0.1758], ["In", 0.5, 0.75, 0.1758], ["In", 0.75, 0.5, 0.1758], ["P", 0.125, 0.125, 0.1318], ["P", 0.375, 0.375, 0.1318], ["P", 0.125, 0.625, 0.1318], ["P", 0.375, 0.875, 0.1318], ["P", 0.625, 0.125, 0.1318], ["P", 0.875, 0.375, 0.1318], ["P", 0.625, 0.625, 0.1318], ["P", 0.875, 0.875, 0.1318], ["In", 0.9973, 0.9998, 0.0874], ["In", 0.2437, 0.2561, 0.0893], ["In", 0.9969, 0.5037, 0.0852], ["In", 0.249, 0.7502, 0.0877], ["In", 0.5021, 0.9943, 0.0877], ["In", 0.7543, 0.2458, 0.0875], ["In", 0.5056, 0.4955, 0.0885], ["In", 0.7528, 0.7478, 0.0863], ["P", 0.1279, 0.379, 0.0378], ["P", 0.3612, 0.1183, 0.0501], ["P", 0.1246, 0.8779, 0.0438], ["P", 0.3673, 0.6098, 0.0466], ["P", 0.642, 0.3801, 0.0438], ["P", 0.8589, 0.1088, 0.0379], ["P", 0.6199, 0.8635, 0.0401], ["P", 0.8751, 0.6281, 0.0384], ["In", 0.0196, 0.2169, 0.0074], ["In", 0.2352, 0.0123, 0.9997], ["In", 0.0008, 0.7629, 0.996], ["In", 0.2865, 0.4726, 0.9941], ["In", 0.5007, 0.2447, 0.0167], ["In", 0.7511, 0.9608, 0.9894], ["In", 0.5018, 0.7125, 0.0014], ["In", 0.7405, 0.5148, 0.9912], ["Sc", 0.9111, 0.7114, 0.5495], ["O", 0.3762, 0.8957, 0.8019], ["Sc", 0.8265, 0.0173, 0.6755], ["O", 0.5229, 0.5562, 0.8782], ["O", 0.9119, 0.7526, 0.7759], ["Mg", 0.1811, 0.1063, 0.9179], ["Sc", 0.1249, 0.5059, 0.7103], ["O", 0.7342, 0.6637, 0.6727], ["O", 0.1422, 0.3336, 0.5008], ["Sc", 0.0847, 0.8919, 0.855], ["Sc", 0.6218, 0.3201, 0.7464], ["Sc", 0.4418, 0.1298, 0.7977], ["Sc", 0.7618, 0.1822, 0.5689], ["O", 0.1327, 0.7311, 0.9591], ["Mg", 0.0312, 0.6273, 0.6394], ["O", 0.9109, 0.927, 0.6308], ["O", 0.1229, 0.0589, 0.6369], ["O", 0.4117, 0.3544, 0.9767], ["Sc", 0.4492, 0.1052, 0.7027], ["O", 0.2742, 0.7456, 0.5162], ["Sc", 0.3156, 0.2768, 0.856], ["O", 0.7216, 0.3853, 0.8658], ["O", 0.6314, 0.4369, 0.7924], ["O", 0.3281, 0.1982, 0.5025], ["O", 0.8845, 0.9948, 0.8074], ["O", 0.068, 0.6398, 0.5553], ["Mg", 0.1767, 0.1687, 0.7225], ["O", 0.7135, 0.8835, 0.6775], ["O", 0.2438, 0.4736, 0.5589], ["Mg", 0.415, 0.9309, 0.6061], ["Sc", 0.6098, 0.9852, 0.8721], ["Sc", 0.8843, 0.4621, 0.595], ["O", 0.5446, 0.2362, 0.6723], ["Sc", 0.8025, 0.5147, 0.8896], ["Sc", 0.2599, 0.9342, 0.7517], ["O", 0.11, 0.1143, 0.9718], ["Sc", 0.6563, 0.6246, 0.521], ["O", 0.1412, 0.2681, 0.6019], ["O", 0.7294, 0.4909, 0.5562], ["Sc", 0.8328, 0.8437, 0.8175], ["Sc", 0.7656, 0.2852, 0.6503], ["O", 0.3153, 0.106, 0.842], ["Sc", 0.5414, 0.8588, 0.78], ["O", 0.871, 0.39, 0.4503], ["O", 0.931, 0.8832, 0.7067], ["Sc", 0.4276, 0.2137, 0.9316], ["O", 0.7138, 0.8797, 0.7694], ["O", 0.9201, 0.3886, 0.7702], ["Sc", 0.4564, 0.3786, 0.669], ["O", 0.859, 0.9253, 0.4618], ["Sc", 0.0855, 0.9159, 0.6698], ["Sc", 0.0868, 0.3545, 0.7784], ["Sc", 0.5683, 0.1355, 0.6212], ["O", 0.1452, 0.3423, 0.722], ["Sc", 0.199, 0.4289, 0.6143], ["O", 0.7813, 0.8235, 0.5724], ["O", 0.2318, 0.8299, 0.8804], ["O", 0.7331, 0.668, 0.8998], ["O", 0.8323, 0.0716, 0.7334], ["Sc", 0.608, 0.5915, 0.7651], ["O", 0.0143, 0.8533, 0.5479], ["O", 0.2201, 0.5676, 0.6637], ["O", 0.7074, 0.8526, 0.8591], ["O", 0.5137, 0.854, 0.5687], ["O", 0.4812, 0.0706, 0.8967], ["O", 0.5261, 0.4915, 0.6339], ["Sc", 0.4781, 0.4906, 0.9299], ["Mg", 0.558, 0.3963, 0.8498], ["Sc", 0.2777, 0.7302, 0.6551], ["O", 0.9878, 0.1252, 0.4797], ["Sc", 0.7863, 0.3828, 0.8118], ["Sc", 0.8163, 0.0865, 0.4835], ["O", 0.5155, 0.0108, 0.4993], ["O", 0.871, 0.8476, 0.9656], ["O", 0.8748, 0.5295, 0.8327], ["O", 0.3819, 0.0923, 0.5905], ["O", 0.3264, 0.5682, 0.9428], ["Sc", 0.4538, 0.1379, 0.5362], ["O", 0.5815, 0.5776, 0.9712], ["O", 0.4084, 0.8097, 0.9622], ["O", 0.2401, 0.8383, 0.6976], ["O", 0.6427, 0.5032, 0.4802], ["Sc", 0.4138, 0.7287, 0.5529], ["O", 0.8139, 0.2515, 0.5153], ["O", 0.9341, 0.8244, 0.8699], ["Sc", 0.9072, 0.9603, 0.5713], ["O", 0.4966, 0.0001, 0.6532], ["O", 0.9134, 0.1943, 0.6748], ["Sc", 0.9998, 0.2456, 0.5222], ["O", 0.3029, 0.1525, 0.6839], ["O", 0.9751, 0.5726, 0.6958], ["Sc", 0.8159, 0.5168, 0.6945], ["Sc", 0.4786, 0.9673, 0.9453], ["Sc", 0.8823, 0.2358, 0.7366], ["O", 0.6802, 0.141, 0.4527], ["O", 0.582, 0.0252, 0.8138], ["O", 0.0393, 0.1762, 0.7674], ["O", 0.1272, 0.9396, 0.7971], ["O", 0.4754, 0.317, 0.5495], ["O", 0.961, 0.1229, 0.5667], ["Sc", 0.8019, 0.4275, 0.5036], ["Sc", 0.5679, 0.6138, 0.674], ["O", 0.1754, 0.2876, 0.8237], ["Sc", 0.6304, 0.9249, 0.5355], ["Mg", 0.7372, 0.0578, 0.7823], ["O", 0.7597, 0.3444, 0.7098], ["Sc", 0.2636, 0.1682, 0.6265], ["O", 0.4865, 0.3406, 0.9006], ["Sc", 0.3316, 0.361, 0.5246], ["O", 0.6417, 0.7845, 0.4979], ["Sc", 0.8003, 0.7842, 0.6301], ["O", 0.8725, 0.2896, 0.6012], ["O", 0.1156, 0.7712, 0.6312], ["O", 0.8905, 0.6537, 0.6071], ["Sc", 0.0065, 0.1852, 0.6213], ["Sc", 0.5751, 0.4316, 0.5793], ["O", 0.8348, 0.4693, 0.9445], ["Sc", 0.9351, 0.5819, 0.7796], ["O", 0.2863, 0.1013, 0.7646], ["O", 0.1077, 0.0487, 0.8695], ["O", 0.6489, 0.2885, 0.6016], ["O", 0.7731, 0.5968, 0.7488], ["O", 0.038, 0.4718, 0.6204], ["O", 0.5713, 0.7037, 0.8086], ["O", 0.2728, 0.2404, 0.9115], ["O", 0.7805, 0.0238, 0.5355], ["O", 0.1102, 0.582, 0.4694], ["O", 0.3647, 0.4126, 0.4689], ["Sc", 0.1566, 0.1139, 0.8134], ["O", 0.4672, 0.9485, 0.7321], ["O", 0.309, 0.0147, 0.9442], ["Sc", 0.9802, 0.9828, 0.7555], ["O", 0.3303, 0.3359, 0.6354], ["O", 0.7457, 0.235, 0.7803], ["O", 0.7841, 0.4533, 0.6423], ["O", 0.5412, 0.4837, 0.716], ["O", 0.83, 0.6455, 0.5021], ["O", 0.602, 0.0952, 0.5651], ["O", 0.1183, 0.0078, 0.7202], ["O", 0.4598, 0.7378, 0.6586], ["O", 0.4915, 0.8562, 0.8821], ["O", 0.3117, 0.7931, 0.5966], ["Sc", 0.5859, 0.7102, 0.8675], ["Sc", 0.5432, 0.8633, 0.6874], ["Sc", 0.7866, 0.7787, 0.7278], ["O", 0.5205, 0.1177, 0.9738], ["Sc", 0.2717, 0.7367, 0.9321], ["Sc", 0.3525, 0.9361, 0.8584], ["O", 0.5792, 0.7313, 0.7286], ["O", 0.6731, 0.9444, 0.9331], ["O", 0.0988, 0.529, 0.7688], ["O", 0.7366, 0.1075, 0.6325], ["Sc", 0.1547, 0.7756, 0.567], ["O", 0.9532, 0.4257, 0.5343], ["Sc", 0.8057, 0.8172, 0.9087], ["O", 0.5119, 0.5923, 0.5511], ["O", 0.4522, 0.2851, 0.8218], ["O", 0.5166, 0.1907, 0.7486], ["Sc", 0.106, 0.4999, 0.523]]}, "definitions": "The barrier for holes is the channel's valence edge less the insulator's, and that for electrons is the insulator's conduction edge less the channel's. By our own rule, the glass's valence edge passes over one filled level for every 20 anions, which in oxides usually puts it 0.2 to 0.7 eV under the highest, and with nitrogen can put it further. Its conduction edge passes over up to as many empty levels that are spread over fewer than ten atoms.", "run_times": ["r²SCAN and HSE06 on the channel's crystal in our DFT code (8 atoms): 28 s on 16 vCPUs (AMD EPYC).", "melt, quench and vibrations of the glass with PET-MAD, 6 runs (108 atoms): 917 to 2,908 s each on 4 vCPUs (AMD EPYC, Intel Xeon).", "r²SCAN relaxation of the glass in our DFT code, 6 runs (108 atoms): 104 to 347 s each on 16 vCPUs (AMD EPYC, Intel Xeon).", "levels of the glass in our DFT code, once with HSE06 and twice with dielectric-dependent PBE0, 6 runs (108 atoms): 238 to 462 s each on 16 vCPUs (AMD EPYC).", "melt and quench of the insulator on the channel with PET-MAD, 10 runs (247 atoms): 612 to 2,354 s each on 16 vCPUs (AMD EPYC, Intel Xeon).", "r²SCAN relaxation of the stack in our DFT code, 10 runs (247 atoms): 289 to 484 s each on 16 vCPUs (AMD EPYC, Intel Xeon)."]}